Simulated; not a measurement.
{"formula": "VRh6Ge", "space_group": "P4/mmm", "property": "relaxed structure and formation energy", "method": {"name": "r²SCAN", "program": "dft", "known_error": "On alloys and other crystals with few anions or none in our tests, it missed measured formation enthalpies by 0.05 eV per atom and volumes by 1.5% on average. Its competing phases and elements may have used any of our builds. Put on one zero, their energies agreed within 0.13 meV per atom in nine of ten, but about one magnetic run in fifty ended in another state."}, "notes": ["A learned potential took the relaxation's first steps, and DFT finished it. No distortion of lower symmetry was looked for, except any that an order of spins or orbitals brings, so the crystal may be unstable against one.", "The hull is built from a list of measured and predicted phases of these elements, in the same method. Most of those were relaxed by a learned potential and then loosely by DFT, which in a few left the potential's cell as it was.", "In our tests the cohesive energies of 22 transition metals missed by 0.4 eV per atom on average, and a compound carries its elements' errors in proportion.", "The states at the Fermi level are averaged over about 0.1 eV.", "A label such as Rh1 counts that element's sites, in the structure's order.", "The formation energy is relative to bcc V, fcc Rh and diamond Ge.", "Our list of phases has no other structure of this formula, so none was compared."], "values": {"formation_energy_eV_per_atom": -0.351, "energy_above_hull_meV_per_atom": 40, "cohesive_energy_eV_per_atom": 5.5, "band_gap_eV": 0.0, "states_at_fermi_level_per_eV_per_atom": 0.62, "unenhanced_sommerfeld_coefficient_mJ_per_K2_per_mol_of_atoms": 1.46, "density_g_per_cm3": 11.3, "volume_Å3_per_atom": 13.62, "magnetic_order": "none", "dimensions_of_bonding": 3, "is_polar": false, "nearest_neighbours_Å": {"Rh–Rh": 2.64, "V–Rh": 2.65, "Rh–Ge": 2.69}, "neighbours": {"V": "12 Rh (8 at 2.65 and 4 at 2.69 Å) [cuboctahedron]", "Rh1": "8 Rh at 2.68 Å, 2 V at 2.69 Å and 2 Ge at 2.69 Å [cuboctahedron]", "Rh2": "8 Rh (2 at 2.64, 4 at 2.68 and 2 at 2.73 Å), 2 V at 2.65 Å and 2 Ge at 2.70 Å [cuboctahedron]", "Ge": "12 Rh (4 at 2.69 and 8 at 2.70 Å) [cuboctahedron]"}, "shortest_distances_of_other_pairs_Å": {"V–V": 3.78, "Ge–Ge": 3.78, "V–Ge": 3.8}, "lowest_mixture_of_other_formulas": [{"formula": "Rh2Ge", "space_group": "Pnma", "share_of_atoms": 0.375, "formation_energy_eV_per_atom": -0.468, "structure_is_from": "the Materials Project"}, {"formula": "VRh5", "space_group": "Cmmm", "share_of_atoms": 0.375, "formation_energy_eV_per_atom": -0.291, "structure_is_from": "OQMD"}, {"formula": "VRh3", "space_group": "P6_3/mmc", "share_of_atoms": 0.25, "formation_energy_eV_per_atom": -0.424, "structure_is_from": "the Materials Project"}], "energy_above_that_mixture_meV_per_atom": 40}, "structure": {"cell": {"a": 5.372, "c": 3.775}, "sites": [["V", "1a", 0, 0, 0], ["Rh", "2f", 0, 0.5, 0], ["Rh", "4k", 0.2455, 0.2455, 0.5], ["Ge", "1c", 0.5, 0.5, 0]], "relaxed_in": "r²SCAN", "before_relaxation": {"source": "a calculated one from the Alexandria database", "space_group": "P4/mmm", "cell": {"a": 5.428, "c": 3.808}, "sites": [["V", "1a", 0, 0, 0], ["Rh", "2f", 0, 0.5, 0], ["Rh", "4k", 0.2458, 0.2458, 0.5], ["Ge", "1c", 0.5, 0.5, 0]]}}, "notes_on_the_results": {"notes": ["The VRh₃ in the mixture lies 9 meV per atom below a measured form, which is in space group Pm-3m (COD 1523066).", "No lower state came from starting with parallel or opposed spins. The first, coarse run had moments, which died in the relaxation."]}, "run_times": {"relaxation_and_ground_state": ["The learned potential PET-OMat, first guess at the structure, which DFT may not use (8 atoms): 14 s on 4 vCPUs (AMD EPYC).", "r²SCAN single point, 9 runs: from 6 s (8 atoms, 72 k-points, spin-polarised) to 37 s (16 atoms, 216 k-points, spin-polarised, light settings) on 4 vCPUs (AMD EPYC), summing to 2.9 min.", "r²SCAN single point (16 atoms, 216 k-points, spin-polarised, light settings): 14 s on 16 vCPUs (AMD EPYC).", "r²SCAN relaxation, 2 runs (8 atoms, 350 k-points, spin-polarised): 9 s (4 steps) and 12 s (5 steps) on 16 vCPUs (AMD EPYC).", "r²SCAN single point with band energies (8 atoms, 432 k-points, bands at 184 k-points): 21 s on 4 vCPUs (AMD EPYC).", "Together these used 23 vCPU-minutes."]}}